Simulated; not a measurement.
{"film": "amorphous In–Ga oxide (In:Ga = 3:1)", "defect": "one H in an oxygen vacancy", "series": "Single H atoms in oxygen vacancies in amorphous In–Ga oxide (In:Ga = 3:1), from site to site", "method": "Plane-wave PAW DFT in our DFT code, at the one k-point (¼, ¼, ¼) and at the film's own fixed lattice. r²SCAN found the structures, with the middle of a smooth cutoff at 330 eV in the searches and then at 540 eV. HSE06, DD-PBE0 and HISS are single points at those structures, at 510 eV. DD-PBE0 has 1/ε∞ = 0.255 of exact exchange, by the film's calculated ε∞, and HISS is a double range-separated hybrid. An even number of electrons was relaxed without spin, and then tested for a lower magnetic state in r²SCAN, but in the hybrids only at saddles with a narrow gap. \"HSE06, relaxed\" is no single point, but has each structure converged again in HSE06. At each charge DFT relaxed starting structures about the site, and for a full shell that stayed there a learned potential proposed more. The lowest form at the site was taken, which needn't be the lowest in the cell. Where hops were searched, it then settled, step by step, into any lower minimum that it reaches with its electrons kept, either over less than 0.2 eV or, if that minimum is no hop away, by a way no higher than its lowest hop. Values are for the settled form unless they say otherwise. Only forms with the H on metal were searched, and a hydroxyl beside trapped electrons may lie lower. Further electrons count as the defect's if a metal within 4.2 Å of the H has a good share of them, so their trap may be a new bond beside it. Some starts at −1 moved metals or an O by 1 to 3 Å to make room for one, and how fast such a form arises is unknown. The learned potential followed up only the first round of those starts, and only where that gave a new or lower form. A formation energy has the Fermi level at the conduction edge, counts O from ½O₂ and H from ½H₂ at rest, and has Kumagai and Oba's correction for a charge's images. A level (q/q′) is the Fermi level at which those charges tie. Levels are counted from the same method's conduction edge in the perfect cell, with its atoms at rest, so a negative one is in the gap and a positive one in the band. That edge is at Γ, from a 2×2×2 mesh. Electrons that spread over more than a quarter of the atoms are the band's, and give no value. Atoms' shares and charges, lengths and harmonic wavenumbers are r²SCAN's. A free energy adds the ideal gas and three modes for each atom that comes or goes, and no other change in the film's vibrations or edges. To see whether the glass itself had relaxed, each full shell's form was undone, with any missing O put back in the best of up to 25 holes. A form one hop away wasn't, and may include such a gain. It's the end of one of the lowest few hops, and others may end lower. In, Ga and Zn count as bonded to O within 2.65, 2.35 and 2.5 Å, and to H within 2.45, 2.2 and 2.25. A bond to O is broken or made if it passes that by 0.15 Å on both sides. Coordinates are in Å from the O, the vacant site, the H or the middle of two H.", "film's_making": "The film is modelled by 8 cubic, periodic and stoichiometric cells of 180 atoms, with no surface and no hydrogen of their own. A learned potential cooled each from a melt, at 10 K/ps from 1,900 to 700 K, at no pressure. r²SCAN relaxed the cells to zero pressure, though a cube keeps a shear stress of about 1 GPa, and aged them: it put a vacancy (neutral, and +2) or a proton at each O, or a hydride beside each metal atom, relaxed, undid that and relaxed again, and kept any form that was over 0.04 eV lower with no O–O or metal–metal bond. A wider search can still find lower ones. A sputtered or ALD film isn't made so, and its structure may differ.", "known_errors": "At 34 sites r²SCAN's search was repeated with twice the effort and another seed. Of their 60 forms, 49 kept their energy within 0.05 eV. Seven came out lower, by up to 0.4 eV (about 30% of r²SCAN's gap), and four higher, by up to 0.75. Forms in five compositions were relaxed again in cells eight times as large, in r²SCAN at the lower cutoff and with no new search. Some bare vacancies then gave their electrons to the band, and fell by 0.4 to 1.5 eV (30% of r²SCAN's gap or more), so the small cell can hold forms that a film wouldn't. They were all three neutral ones whose filled level lay within 0.3 eV of the conduction edge, three of 13 from there to 0.7, and seven of nine at +1 within 0.6, but none of 13 deeper forms. With electrons kept at the defect, 39 levels moved by 0.05 eV (root mean square; 4% of that gap), and 81 formation energies by 0.06, but 20 others, in which more than five atoms move over 0.5 Å, by 0.18 (15%). At the same structures, 16 r²SCAN levels differed in VASP by 0.04 eV, and 40 formation energies by 0.07 (root mean squares; 3 and 5% of the gap). From each method's conduction edge, 29 levels lay on average 0.57 eV higher in r²SCAN than in the RPA with G₀W₀'s edge, and 0.40 higher in HSE06 (19 and 14% of G₀W₀'s gap). DD-PBE0's and HISS's differed from the RPA's by 2 and 5% of it (root mean squares), though their gaps are 17% wider. Those tests were made before starts that rearrange the film were added at −1. With about twice the starts, that form's energy then stayed within 0.05 eV at 11 of 16 sites, fell at two, by up to 0.7 eV (about half of r²SCAN's gap), and rose at three, by up to 0.5. In cells eight times as large, 20 forms with two electrons trapped beside one H were relaxed again too. Five of the nine whose filled level lay over r²SCAN's conduction edge or within 0.3 eV of it gave them to the band, but none of 11 deeper ones. With their electrons kept, their levels moved by 0.05 eV (root mean square; 3% of r²SCAN's gap). ", "lab_check": "We found no measured thermodynamic level or formation energy of this defect in an amorphous film, so those and their trends with composition are unchecked. In crystalline ZnO, r²SCAN makes H on an O site a shallow donor, as is observed. Five of hydrogen's harmonic wavenumbers in crystalline ZnO and In₂O₃ were 5.3% from measured ones in r²SCAN (root mean square, with the stretches' anharmonicity taken out), which just misses our bar of 5%. This defect's two were 8% low and 5% high. HSE06's gap of amorphous InGaZnO₄ is 21% under measured ones, and DD-PBE0's and HISS's are 8 to 9% over.", "cell": {"atoms": "In54 Ga18 O108", "side_Å": 13.35, "film's_density_g/cm³": 6.51}, "site": "cell 3, site 144 (In2Ga), an O that was chosen at random, apart from its cell's others", "that_O_in_the_perfect_film": {"its_metals_(and_how_many_O_each_has)": "Ga at 1.82 Å (4 O), In at 2.23 Å (5 O), In at 2.24 Å (5 O)", "Bader_charge_e": -1.3, "electron's_potential_energy_over_the_mean_at_O_eV": -0.15, "atoms_within_3.5_Å_xyz": "O 0.00 0.00 0.00; Ga 1.70 -0.54 0.33; In -0.82 -0.25 -2.05; In -1.01 0.70 1.87; O -1.91 2.00 0.42; Ga -0.72 2.82 -0.75; O -2.66 -1.03 -1.07; O 1.73 -2.22 1.29; O -0.83 1.87 -2.34; O 2.71 -1.09 -1.12; O 2.81 0.44 1.44; O -2.76 -0.46 1.75; O 0.38 0.16 3.32; O 0.76 -1.00 -3.18; O 1.11 3.19 -0.60; O -0.03 -3.40 -0.68"}, "cell's_gap_eV": {"r²SCAN": 1.28, "HSE06": 2.26, "DD-PBE0": 3.0, "HISS": 3.2, "HSE06, relaxed": 2.31}, "calculated_static_permittivity_in_the_correction": 15.0, "charges": [{"charge": "+1", "starting_structures": "28", "hydrogen_is": "H on metal", "hydrogen": [{"nearest_O_Å": 2.709, "its_metals": "Ga at 1.57 Å (3 O)", "Bader_charge_e": -0.42}], "from_the_chosen_site_Å": 0.33, "film's_change": {"furthest_move": "In by 1.46 Å", "move_over_0.5_Å": "2 In and 1 O", "bonds_broken": "3 In–O", "bonds_made": "4 In–O"}, "atoms_within_3.5_Å_xyz": "H 0.00 0.00 0.00; Ga 1.47 -0.54 0.17; In -1.38 0.74 1.92; O -1.96 1.85 0.25; O -2.55 -0.81 -0.99; O 1.50 -2.22 1.10; O 2.61 0.42 1.26; In -1.31 -0.55 -2.58; O 2.43 -1.03 -1.34; Ga -0.94 2.71 -1.01; O 0.14 0.17 3.15; O -1.07 1.68 -2.55; O 0.86 3.16 -0.83; O -2.93 -0.59 1.71; O -0.27 -3.37 -0.89", "H's_wavenumbers_cm⁻¹": [1844, 601, 587], "formation_energy_eV": {"r²SCAN": 2.83, "HSE06": 2.62, "DD-PBE0": 2.95, "HISS": 2.98, "HSE06, relaxed": 2.67}, "of_which_the_images'_correction_in_r²SCAN_eV": 0.07, "to_add_for_a_free_energy_eV": {"for its H, against 0.05 bar of H₂": {"100 °C": 0.3}, "note": "Those two gases can't be in equilibrium together. In H₂, water sets a far lower potential for O, which wasn't calculated."}}, {"charge": "0", "starting_structures": "6, of which 3 gave electrons to the conduction band", "hydrogen_is": "H on metal", "hydrogen": [{"nearest_O_Å": 2.555, "its_metals": "In at 1.86 Å (4 O), In at 2.14 Å (5 O)", "Bader_charge_e": -0.44}], "trapped_electrons": {"of_the_highest_filled_level": "Ga with 3 O has 34% (and gains 0.58 e)"}, "from_the_chosen_site_Å": 2.56, "film's_change": {"furthest_move": "O by 1.10 Å", "move_over_0.5_Å": "1 O and 1 In", "bonds_broken": "1 In–O", "bonds_made": "2 In–O"}, "trapped_electrons'_Kohn–Sham_level_eV": {"r²SCAN": -0.31, "HSE06": -0.79, "DD-PBE0": -1.49, "HISS": -1.41, "HSE06, relaxed": -0.77}, "formation_energy_eV": {"r²SCAN": 5.1, "HSE06": 5.03, "DD-PBE0": 5.05, "HISS": 5.42, "HSE06, relaxed": 5.01}}, {"charge": "−1", "starting_structures": "72, of which 44 gave electrons to the conduction band, 5 trapped their charge elsewhere in the film and 2 went to another place or bonding", "hydrogen_is": "H on metal", "hydrogen": [{"nearest_O_Å": 2.462, "its_metals": "Ga at 1.65 Å (3 O), In at 1.93 Å (4 O)", "Bader_charge_e": -0.43}], "trapped_electrons": {"of_the_highest_filled_level": "In with 3 O has 23% (and gains 0.76 e), In with 4 O has 13% (and gains 0.40 e)", "closest_of_those_metals": "In–In at 2.71 Å, against 3.09 in the perfect film"}, "from_the_chosen_site_Å": 1.09, "film's_change": {"furthest_move": "O by 3.84 Å", "move_over_0.5_Å": "6 O, 5 In and 2 Ga", "bonds_broken": "10 In–O and 1 Ga–O", "bonds_made": "5 In–O and 2 Ga–O"}, "atoms_within_3.5_Å_xyz": "H 0.00 0.00 0.00; Ga 1.31 0.32 -0.94; In -1.32 0.91 1.09; O 0.23 1.33 -2.06; O 1.42 -1.98 0.50; O 0.07 0.33 2.56; O 2.69 0.90 0.16; O -2.64 -0.65 1.20; O -1.85 2.43 -0.29; O 2.29 -0.82 -2.09; In 1.85 -1.05 2.46; Ga 0.25 -3.37 0.14", "H's_wavenumbers_cm⁻¹": [1674, 860, 655], "trapped_electrons'_Kohn–Sham_level_eV": {"r²SCAN": -0.74, "HSE06": -1.38, "DD-PBE0": -2.09, "HISS": -2.01, "HSE06, relaxed": -1.5}, "formation_energy_eV": {"r²SCAN": 4.88, "HSE06": 4.22, "DD-PBE0": 3.9, "HISS": 3.89, "HSE06, relaxed": 4.16}, "of_which_the_images'_correction_in_r²SCAN_eV": 0.09, "to_add_for_a_free_energy_eV": {"note": "Those two gases can't be in equilibrium together. In H₂, water sets a far lower potential for O, which wasn't calculated."}}], "level_(+1/−1)_from_the_conduction_edge_eV": {"r²SCAN": 1.02, "HSE06": 0.8, "DD-PBE0": 0.48, "HISS": 0.46, "HSE06, relaxed": 0.75}, "stable_charge_at_the_conduction_edge,_before_any_hop": {"r²SCAN": "+1", "HSE06": "+1", "DD-PBE0": "+1", "HISS": "+1", "HSE06, relaxed": "+1"}, "those_methods_agree_on_it": true, "formation_energy_of_this_site's_vacancy_with_no_H,_before_any_settling_elsewhere,_by_charge_eV": {"+2": {"r²SCAN": 3.46, "HSE06": 3.54, "DD-PBE0": 4.2, "HISS": 4.61, "HSE06, relaxed": 3.59}, "0": {"r²SCAN": 3.74, "HSE06": 3.41, "DD-PBE0": 3.43, "HISS": 3.67, "HSE06, relaxed": 3.42}}, "energy_of_filling_it_from_H₂,_for_each_H,_with_electrons_at_the_conduction_edge_eV": {"from charge 0 to +1": {"r²SCAN": -0.91, "HSE06": -0.79, "DD-PBE0": -0.48, "HISS": -0.69, "HSE06, relaxed": -0.75}, "from charge +2 to +1": {"r²SCAN": -0.63, "HSE06": -0.91, "DD-PBE0": -1.25, "HISS": -1.63, "HSE06, relaxed": -0.93}}, "notes": ["At charge 0, in r²SCAN, the highest filled level lies over the conduction edge or within 0.6 eV of it, so in a larger cell the band may take its electrons."], "note_on_the_runs": "A run of rough relaxations has up to four, with the time of all and the steps of the longest.", "run_times": ["rough r²SCAN relaxations of a search, in our DFT code, 13 runs (180 atoms): 38 to 392 s each on 8 vCPUs (AMD EPYC, Intel Xeon).", "relaxations with a learned potential, and not DFT, 2 runs (180 atoms): 7 s each on one shared H100.", "rough r²SCAN relaxations of a search, in our DFT code, 37 runs (180 atoms): 145 to 2,500 s each on 4 vCPUs (AMD EPYC, Intel Xeon).", "r²SCAN relaxation and single point, in our DFT code, 4 runs (180 atoms): 215 to 592 s each on 8 vCPUs (AMD EPYC, Intel Xeon).", "single points in HSE06, DD-PBE0, HISS, with the search for lower states, in our DFT code, 3 runs (180 atoms): 45 to 154 s each on one H100.", "HSE06 relaxation and single point, in our DFT code, 3 runs (180 atoms): 24 to 64 s each on one H100.", "r²SCAN force constants by finite differences, in our DFT code, 3 runs (180 atoms): 335 to 1,385 s each on 8 vCPUs (Intel Xeon).", "the molecule O₂ in each method, in our DFT code (2 atoms): 43 s on one H200.", "the molecule H₂ in each method, in our DFT code (2 atoms): 44 s on one H200.", "single points in HSE06, DD-PBE0, HISS, with the search for lower states, in our DFT code (180 atoms): 824 s on 16 vCPUs (AMD EPYC).", "HSE06 relaxation and single point, in our DFT code (180 atoms): 433 s on 16 vCPUs (AMD EPYC).", "single points in r²SCAN, HSE06, DD-PBE0, HISS, with the search for lower states, in our DFT code (180 atoms): 4,662 s on 32 vCPUs (Intel Xeon).", "single points in HSE06, with the search for lower states, in our DFT code (180 atoms): 46 s on one H100."]}